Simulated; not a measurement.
{"formula": "Hg2AsCl2", "space_group": "C2/m", "property": "orbital make-up of the electronic states", "method": {"name": "r²SCAN+rVV10, with Löwdin's projections of the states", "program": "our DFT code", "known_error": "In our tests on 61 crystals, our DFT code and VASP agreed within 0.05 eV on a centre and 1 point on a share nine times in ten, but another choice of orbitals often changes a share by 10 to 60% of itself, and typically moves a centre by 0.1 eV, or by 0.3 for an early metal's d and 0.7 for a metal's p."}, "notes": ["Our DFT code projects the states on free atoms' orbitals, made orthogonal by Löwdin's method, and our own script averages over energy, so counts and shares are approximate.", "A shell's centre is the mean energy of the middle 80% of its filled states, over all its element's atoms, and its marks are the means around their 10% and 90% points. Its count includes its share of the bonds, so a formally empty shell has one too.", "Energies are from the valence-band top, and states are counted down to −17 eV. A shell may have gaps between its marks, so its centre is a mean and needn't be a level. Weight in a distant band can pull a mark far out, and the centre too.", "The shares of the highest filled and the lowest empty state are means over any states that are degenerate with them. Those within 0.3 eV can differ, since a flatter band nearby can outweigh that state.", "These states are calculated without spin–orbit coupling, which would split Hg 5d.", "The remaining notes are on the crystal's structure and ground state.", "The gap in r²SCAN+rVV10 is typically 20 to 30% too narrow, by our tests."], "caution": "Some of these results are doubtful; see the notes after them.", "values": {"filled_shells": {"Hg 5d": {"electrons_per_atom": 9.9, "centre_eV": -5.81, "lower_mark_eV": -6.6, "upper_mark_eV": -4.8}, "As 4s": {"electrons_per_atom": 1.7, "centre_eV": -10.7, "lower_mark_eV": -12.4, "upper_mark_eV": -5.0}, "As 4p": {"electrons_per_atom": 3.8, "centre_eV": -2.71, "lower_mark_eV": null, "upper_mark_eV": -0.5}, "Cl 3p": {"electrons_per_atom": 5.7, "centre_eV": -1.78, "lower_mark_eV": -4.3, "upper_mark_eV": -0.7}}, "shares_within_0.3_eV_of_the_valence_band_top_percent": {"Cl 3p": 44, "As 4p": 39, "Hg 5d": 7, "the rest": 10}, "shares_within_0.3_eV_of_the_conduction_band_bottom_percent": {"As 4p": 20, "As 4s": 18, "Cl 3p": 10, "Hg 5d": 3, "the rest": 49}, "shares_of_the_highest_filled_state_percent": {"Cl 3p": 47, "As 4p": 36, "Hg 5d": 8, "the rest": 8}, "shares_of_the_lowest_empty_state_percent": {"As 4p": 20, "As 4s": 19, "Cl 3p": 8, "Hg 5d": 3, "the rest": 50}}, "structure": {"cell": {"a": 14.029, "b": 8.231, "c": 8.862, "beta": 97.2}, "sites": [["Hg", "4i", 0.2185, 0, 0.4793], ["Hg", "4i", 0.2775, 0, 0.9583], ["Hg", "8j", 0.0183, 0.247, 0.7561], ["As", "4i", 0.0423, 0, 0.3898], ["As", "4i", 0.4442, 0, 0.0919], ["Cl", "4i", 0.1103, 0, 0.0148], ["Cl", "4i", 0.3913, 0, 0.5198], ["Cl", "8j", 0.2313, 0.2247, 0.7389]], "relaxed_in": "r²SCAN+rVV10", "starting_structure": "a measured one from the Crystallography Open Database"}, "ground_state": {"method": "r²SCAN+rVV10", "program": "our DFT code", "energy_above_hull_meV_per_atom": 0, "magnetic_order": "none"}, "notes_on_the_results": {"notes": ["Part of As 4p lies far down, among the s bands, which pull its lower mark down to −7.0 eV, so that isn't given as a value.", "The rest of the states lies in shells that aren't named, such as most elements' outer s, or in no orbital, as between the atoms. At the conduction-band bottom it is so large that the named shells are a poor description. Most metals' empty p shells aren't projected on, so their neighbours' counts and shares take in part of that weight."]}, "run_times": {"this_property": ["Our DFT code, r²SCAN+rVV10 single point with density of states (20 atoms, 48 k-points, 448-point k-mesh for the density of states): 80 s on 16 vCPUs (AMD EPYC)."]}}